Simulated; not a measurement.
{"material": "amorphous Sr₀.₆Ti₀.₄O₁.₄ on GaN", "family": "amorphous insulators on GaN and silicon carbide", "design": {"channel": "GaN", "host": "Sr", "guest": "Ti", "share": 0.4, "nitrogen": 0}, "what": "one cell of amorphous Sr₀.₆Ti₀.₄O₁.₄", "formula": "Sr26Ti17O60", "method": "Quenched from the melt with the learned potential PET-MAD, which also gave the vibrations, and relaxed with its cell in r²SCAN (our DFT code). The gap with vibrations is from one snapshot, so its difference from the gap at rest is noisy. A gap is at Γ. It passes over one filled level for every 20 anions, and up to as many empty ones that are spread over fewer than ten atoms. The optical permittivity is from r²SCAN in VASP.", "check_against_measurements": {"summary": "Barriers for holes were compared with 18 photoemission values from three groups, mostly of simple oxides on GaN. A change of insulator within one group's values was 0.63 eV off, against 1.03 eV for predicting no change, but among the metal oxides alone it was hardly better than predicting no change. Barriers for electrons failed the same check (1.6 eV off, no better than no change), and oxynitrides, the interface's own dipole and the other properties are unchecked.", "properties": {"barrier for holes": {"bar": "missed, with an error in a change of 0.63 eV, where 0.5 was allowed and predicting no change gives 1.03", "least_change_taken_as_resolved": "0.65 eV"}}, "failed": {"barrier for electrons": "an error in a change of 1.63 eV, against a bar of 0.50 and 1.60 for predicting no change"}}, "known_limit": "Against 12 measured cases on GaN and SiC, ten of this method's conduction edges were within about 0.8 eV, as often high as low. MgO's was about 3 eV too low, and that of an oxide of Al and Ti 1.5 eV too high. So a change in the barrier for electrons between insulators was no better than predicting none.", "caveats": ["By our own rule, a cell is partly crystallised if its cations' strongest Bragg peak is over half a perfect crystal's. Glassy ones have 0.15 to 0.4 of it, and some lie between.", "The hybrid's gaps of these glasses can miss those of real films by about 2 eV either way. Silica's is 9.9 eV against a measured 8.9 (Afanas'ev and Stesmans, 2000), and MgO's barriers on GaN are 2.3 eV for holes and 0.1 for electrons, against a measured 1.2 and 2.8 (Supardan and colleagues, 2019)."], "quench_ps": 13.8, "partly_crystallised": false, "density_g_cm3": 3.854, "optical_permittivity_zz": 3.246, "gap_ev": {"r2scan": 3.407, "hse06": 4.457, "dielectric_dependent_pbe0": 5.569, "dielectric_dependent_pbe0_with_vibrations": 5.367}, "cations": {"Sr": {"anions_around": 6.192, "median_bond_angstrom": 2.557}, "Ti": {"anions_around": 4.176, "median_bond_angstrom": 1.81}}, "largest_force_left_ev_angstrom": 0.046, "structure_from_learned_potential": {"lattice_angstrom": [[12.086, 0.0, 0.0], [0.0, 12.086, 0.0], [0.0, 0.0, 12.086]], "sites_fractional": [["Sr", 0.1224, 0.2234, 0.2077], ["Sr", 0.9234, 0.5787, 0.2022], ["O", 0.1103, 0.2399, 0.9955], ["Ti", 0.9731, 0.2509, 0.7223], ["O", 0.04, 0.0299, 0.9225], ["O", 0.9374, 0.8389, 0.3984], ["O", 0.1957, 0.6039, 0.2532], ["Sr", 0.9266, 0.0055, 0.2783], ["O", 0.0765, 0.3578, 0.7206], ["O", 0.4709, 0.3832, 0.0317], ["Sr", 0.643, 0.5711, 0.5954], ["O", 0.1506, 0.5829, 0.7617], ["Ti", 0.2757, 0.5922, 0.1108], ["O", 0.0263, 0.1183, 0.68], ["Ti", 0.576, 0.2628, 0.0303], ["Sr", 0.612, 0.5253, 0.1073], ["Ti", 0.4119, 0.7903, 0.1578], ["Ti", 0.8868, 0.8059, 0.5361], ["O", 0.4476, 0.9474, 0.667], ["O", 0.3274, 0.7515, 0.7611], ["Sr", 0.1653, 0.0952, 0.5231], ["O", 0.1216, 0.0098, 0.2111], ["Sr", 0.204, 0.1525, 0.8162], ["O", 0.2967, 0.1896, 0.6474], ["O", 0.2789, 0.5793, 0.9425], ["Ti", 0.9876, 0.1585, 0.9787], ["O", 0.1006, 0.7704, 0.8911], ["O", 0.8099, 0.4339, 0.2885], ["O", 0.2353, 0.9238, 0.4059], ["O", 0.4184, 0.5396, 0.6548], ["O", 0.2949, 0.6818, 0.5095], ["Sr", 0.4088, 0.5869, 0.3631], ["O", 0.7455, 0.6597, 0.1709], ["Sr", 0.7324, 0.8207, 0.0686], ["O", 0.336, 0.9979, 0.8749], ["Sr", 0.6823, 0.7522, 0.3438], ["Sr", 0.1159, 0.4297, 0.9119], ["Ti", 0.3273, 0.327, 0.0298], ["O", 0.7442, 0.1318, 0.3541], ["O", 0.5766, 0.3632, 0.7028], ["O", 0.7046, 0.3354, 0.0237], ["Ti", 0.2167, 0.6757, 0.8455], ["Sr", 0.1267, 0.7519, 0.4314], ["O", 0.3356, 0.9307, 0.1683], ["O", 0.6458, 0.7064, 0.755], ["O", 0.913, 0.2417, 0.8674], ["Sr", 0.9924, 0.551, 0.6456], ["Ti", 0.9761, 0.711, 0.9713], ["O", 0.5089, 0.732, 0.5586], ["O", 0.4869, 0.3035, 0.4916], ["O", 0.846, 0.9217, 0.6266], ["Ti", 0.6097, 0.2942, 0.5714], ["Sr", 0.7732, 0.2485, 0.1921], ["O", 0.864, 0.2902, 0.6327], ["Sr", 0.4361, 0.9021, 0.4542], ["Sr", 0.1564, 0.9074, 0.0443], ["O", 0.7715, 0.7124, 0.5282], ["O", 0.5899, 0.3733, 0.2547], ["O", 0.5207, 0.8305, 0.0692], ["Sr", 0.4432, 0.2331, 0.301], ["O", 0.2395, 0.4316, 0.0995], ["O", 0.6475, 0.5374, 0.9098], ["Sr", 0.6447, 0.8694, 0.6418], ["O", 0.6086, 0.5679, 0.3877], ["O", 0.2627, 0.1422, 0.3352], ["O", 0.2032, 0.9514, 0.6871], ["O", 0.4628, 0.7726, 0.2967], ["O", 0.2673, 0.7416, 0.0857], ["Sr", 0.4593, 0.4746, 0.8421], ["Ti", 0.3865, 0.6799, 0.6231], ["Sr", 0.7425, 0.3535, 0.8247], ["Ti", 0.2522, 0.004, 0.2815], ["O", 0.3396, 0.1988, 0.1015], ["O", 0.5513, 0.1825, 0.9095], ["O", 0.8091, 0.5355, 0.7423], ["Ti", 0.1502, 0.4833, 0.3412], ["O", 0.008, 0.7502, 0.6052], ["O", 0.3042, 0.3282, 0.8819], ["O", 0.4158, 0.606, 0.1533], ["O", 0.0516, 0.3973, 0.2721], ["O", 0.5916, 0.1641, 0.1392], ["Sr", 0.4736, 0.1453, 0.7284], ["Sr", 0.3147, 0.3703, 0.5825], ["Sr", 0.9282, 0.3428, 0.4327], ["Ti", 0.3289, 0.9144, 0.7508], ["O", 0.0615, 0.534, 0.453], ["O", 0.9314, 0.1481, 0.117], ["O", 0.6468, 0.9296, 0.4491], ["O", 0.9698, 0.7907, 0.092], ["O", 0.9907, 0.1561, 0.4099], ["O", 0.4968, 0.0414, 0.3182], ["Sr", 0.4609, 0.0328, 0.046], ["Sr", 0.8273, 0.1029, 0.5395], ["O", 0.9984, 0.571, 0.0099], ["O", 0.2757, 0.4196, 0.3892], ["Sr", 0.0129, 0.9195, 0.7484], ["Ti", 0.6748, 0.4392, 0.3546], ["Ti", 0.7388, 0.6299, 0.835], ["Ti", 0.6462, 0.0197, 0.3278], ["O", 0.7234, 0.9321, 0.2298], ["O", 0.6401, 0.154, 0.6113], ["O", 0.8385, 0.7319, 0.9054], ["O", 0.7127, 0.3822, 0.4928]]}, "structure_after_r2scan": {"lattice_angstrom": [[11.891, -0.086, 0.277], [-0.086, 12.107, -0.113], [0.277, -0.113, 12.135]], "sites_fractional": [["Sr", 0.1256, 0.2163, 0.2102], ["Sr", 0.9235, 0.5801, 0.2028], ["O", 0.1195, 0.2383, 0.9978], ["Ti", 0.9815, 0.2541, 0.7192], ["O", 0.0378, 0.0333, 0.9211], ["O", 0.9383, 0.838, 0.3977], ["O", 0.1932, 0.6008, 0.2531], ["Sr", 0.9262, 0.0048, 0.2806], ["O", 0.0938, 0.3553, 0.7074], ["O", 0.472, 0.3801, 0.025], ["Sr", 0.6388, 0.5732, 0.598], ["O", 0.1515, 0.5798, 0.7631], ["Ti", 0.2758, 0.5923, 0.1081], ["O", 0.0244, 0.1164, 0.6816], ["Ti", 0.5756, 0.2595, 0.0247], ["Sr", 0.6176, 0.5208, 0.1076], ["Ti", 0.4146, 0.7868, 0.159], ["Ti", 0.8865, 0.8067, 0.5363], ["O", 0.4502, 0.9544, 0.6761], ["O", 0.3253, 0.7511, 0.7579], ["Sr", 0.1651, 0.0937, 0.5223], ["O", 0.1214, 0.0038, 0.211], ["Sr", 0.2038, 0.1477, 0.812], ["O", 0.2996, 0.1887, 0.6419], ["O", 0.2809, 0.5791, 0.94], ["Ti", 0.9908, 0.1635, 0.9799], ["O", 0.1035, 0.7731, 0.8915], ["O", 0.8029, 0.4345, 0.2835], ["O", 0.232, 0.9192, 0.4078], ["O", 0.4163, 0.5371, 0.6562], ["O", 0.2872, 0.6632, 0.5075], ["Sr", 0.4092, 0.577, 0.3556], ["O", 0.7462, 0.6612, 0.1742], ["Sr", 0.7371, 0.8221, 0.0753], ["O", 0.3226, 0.9888, 0.886], ["Sr", 0.681, 0.7549, 0.3485], ["Sr", 0.1175, 0.4254, 0.9093], ["Ti", 0.3256, 0.3219, 0.025], ["O", 0.7457, 0.1402, 0.358], ["O", 0.5803, 0.3699, 0.7065], ["O", 0.7073, 0.3328, 0.02], ["Ti", 0.217, 0.6733, 0.8472], ["Sr", 0.1279, 0.7446, 0.4234], ["O", 0.3406, 0.9287, 0.1703], ["O", 0.6402, 0.7049, 0.7596], ["O", 0.9295, 0.2566, 0.8694], ["Sr", 0.9986, 0.5518, 0.6427], ["Ti", 0.9762, 0.7121, 0.972], ["O", 0.5015, 0.7342, 0.5601], ["O", 0.4909, 0.3228, 0.4901], ["O", 0.8457, 0.9233, 0.6287], ["Ti", 0.6101, 0.3038, 0.5712], ["Sr", 0.7678, 0.2491, 0.1894], ["O", 0.8683, 0.293, 0.6384], ["Sr", 0.4322, 0.9038, 0.4606], ["Sr", 0.1635, 0.9121, 0.0378], ["O", 0.7649, 0.7179, 0.53], ["O", 0.578, 0.3809, 0.2576], ["O", 0.5265, 0.8294, 0.0685], ["Sr", 0.44, 0.2336, 0.3046], ["O", 0.2401, 0.432, 0.0939], ["O", 0.6538, 0.5381, 0.9118], ["Sr", 0.6401, 0.866, 0.6468], ["O", 0.6079, 0.5705, 0.3937], ["O", 0.2612, 0.1356, 0.3347], ["O", 0.206, 0.9532, 0.6898], ["O", 0.4606, 0.7712, 0.2978], ["O", 0.2678, 0.7418, 0.0879], ["Sr", 0.4604, 0.4818, 0.8439], ["Ti", 0.3772, 0.6724, 0.6201], ["Sr", 0.7479, 0.3608, 0.821], ["Ti", 0.2501, 0.9971, 0.2827], ["O", 0.3374, 0.197, 0.0991], ["O", 0.5581, 0.1706, 0.9074], ["O", 0.8114, 0.5416, 0.7362], ["Ti", 0.1466, 0.4761, 0.3359], ["O", 0.0071, 0.7496, 0.6014], ["O", 0.3109, 0.3229, 0.8759], ["O", 0.418, 0.6071, 0.1481], ["O", 0.0472, 0.3911, 0.2669], ["O", 0.5848, 0.1676, 0.1373], ["Sr", 0.4743, 0.154, 0.729], ["Sr", 0.3009, 0.3724, 0.5854], ["Sr", 0.9204, 0.3408, 0.429], ["Ti", 0.3272, 0.9126, 0.7557], ["O", 0.0532, 0.5265, 0.4486], ["O", 0.9315, 0.1498, 0.1182], ["O", 0.6478, 0.934, 0.4573], ["O", 0.9663, 0.792, 0.0928], ["O", 0.9935, 0.1547, 0.412], ["O", 0.4982, 0.0453, 0.3327], ["Sr", 0.4633, 0.0287, 0.0417], ["Sr", 0.8282, 0.1036, 0.5436], ["O", 0.0005, 0.5724, 0.0072], ["O", 0.2698, 0.4093, 0.3825], ["Sr", 0.0094, 0.9167, 0.7502], ["Ti", 0.6672, 0.4394, 0.3581], ["Ti", 0.7398, 0.6346, 0.8328], ["Ti", 0.6479, 0.0236, 0.3387], ["O", 0.7244, 0.9353, 0.2362], ["O", 0.6376, 0.1637, 0.6049], ["O", 0.8416, 0.7362, 0.9031], ["O", 0.7187, 0.3899, 0.4939]]}, "run_times": ["r²SCAN and HSE06 on the channel's crystal in our DFT code (4 atoms): 11 s on 16 vCPUs (Intel Xeon).", "melt, quench and vibrations of the glass with PET-MAD, 6 runs (103 atoms): 1,849 to 2,406 s each on 4 vCPUs (AMD EPYC).", "r²SCAN relaxation of the glass in our DFT code, 6 runs (103 atoms): 170 to 1,278 s each on 16 vCPUs (AMD EPYC, Intel Xeon).", "levels of the glass in our DFT code, once with HSE06 and twice with dielectric-dependent PBE0, 6 runs (103 atoms): 339 to 687 s each on 16 vCPUs (AMD EPYC, Intel Xeon).", "melt and quench of the insulator on the channel with PET-MAD, 10 runs (285 atoms): 785 to 4,150 s each on 16 vCPUs (AMD EPYC, Intel Xeon).", "r²SCAN relaxation of the stack in our DFT code, 10 runs (375 atoms): 524 to 1,068 s each on 16 vCPUs (AMD EPYC, Intel Xeon)."]}